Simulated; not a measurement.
{"formula": "Ba3V2S8", "space_group": "R-3m", "property": "Bader charges", "method": {"name": "r²SCAN+rVV10, with Bader's analysis of the density", "program": "our DFT code", "known_error": "In our tests on over 100 crystals, our DFT code's and VASP's mean charges of an element differed by 0.01 e in the median, and by about 0.3 e at most, in perchlorates, where our DFT code's match a calculation with all the electrons."}, "notes": ["Sites are numbered by element in the order of the structure's list, and are given only where an element's atoms differ by 0.05 e or more.", "A Bader charge is not an oxidation state: in a salt it's usually smaller, and in an alloy it also counts how the atoms share the space.", "Our own script averages the atoms' charges, and gives any maximum of the density on a bond between two like atoms of a non-metal or metalloid to those atoms.", "The remaining notes are on the crystal's structure and ground state.", "The gap in r²SCAN+rVV10 is typically 20 to 30% too narrow, by our tests."], "structure": {"cell": {"a": 6.659, "c": 26.192}, "sites": [["Ba", "3a", 0, 0, 0], ["Ba", "6c", 0, 0, 0.2096], ["V", "6c", 0, 0, 0.4077], ["S", "6c", 0, 0, 0.3265], ["S", "18h", 0.1613, 0.8387, 0.1043]], "relaxed_in": "r²SCAN+rVV10", "starting_structure": "a calculated one from the Open Quantum Materials Database"}, "values": {"mean_charges_e": {"Ba": 1.54, "V": 1.62, "S": -0.98}, "charges_of_unlike_sites_e": {"Ba1": 1.58, "Ba2": 1.52}, "mean_basin_volumes_Å3": {"Ba": 26.6, "V": 9.5, "S": 29.6}}, "ground_state": {"method": "r²SCAN+rVV10", "program": "our DFT code", "energy_above_hull_meV_per_atom": 0, "magnetic_order": "none"}, "run_times": {"this_property": ["Our DFT code, r²SCAN+rVV10 single point with Bader charges (13 atoms, 196 k-points): 43 s on 4 vCPUs (AMD EPYC)."]}}